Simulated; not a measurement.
{"formula": "Ba2Pt6SnSi", "space_group": "C2/m", "property": "plasma frequency and Fermi velocity", "method": {"name": "r²SCAN", "program": "The DFT code and BoltzTraP2 26.3.1", "known_error": "In our tests on 28 metals, its plasma frequencies missed the measured ones by 13% in the median and were mostly too high, most of all in the magnets Fe and FeSn, at 1.7 and 2.6 times the measured."}, "notes": ["BoltzTraP2 interpolated the bands from 690 irreducible k-points. The sums over the Fermi surface are at 300 K, without spin–orbit coupling. The plasma frequency is Drude's, unscreened. All electrons are taken to have one mean free path λ, which isn't calculated. Correlations that make electrons heavier are left out."], "structure": {"cell": {"a": 12.2, "b": 5.699, "c": 8.31, "beta": 128.84}, "sites": [["Ba", "4i", 0.252, 0, 0.8132], ["Pt", "4i", 0.2547, 0, 0.3706], ["Pt", "8j", 0.0368, 0.2497, 0.3031], ["Sn", "2a", 0, 0, 0], ["Si", "2d", 0, 0.5, 0.5]], "relaxed_in": "r²SCAN", "starting_structure": "a calculated one from the Alexandria database"}, "values": {"plasma_frequency_eV": 3.25, "rms_fermi_velocity_1e5_m_per_s": 6.01, "resistivity_times_mean_free_path_1e-16_ohm_m2": 29.3, "lowest_plasma_frequency_eV": 2.78, "highest_plasma_frequency_eV": 3.64, "resistivity_times_mean_free_path_along_best_axis_1e-16_ohm_m2": 24.1, "resistivity_times_mean_free_path_along_worst_axis_1e-16_ohm_m2": 41.1}, "ground_state": {"method": "r²SCAN", "program": "dft", "energy_above_hull_meV_per_atom": 36, "magnetic_order": "none"}, "notes_on_the_results": {"notes": ["The plasma frequency is 3.64 eV along b, 3.28 at 6° from the normal to the bc plane and 2.78 at 6° from c, with a root mean square of 3.25. On their own k-mesh, these sums have 0.25 states per eV and atom at the Fermi level.", "The resistivity times λ is 24.1 × 10⁻¹⁶ Ω m² along b, 27.3 at 4° from the normal to the bc plane and 41.1 at 4° from c, with a harmonic mean of 29.3."]}, "run_times": {"this_property": ["r²SCAN single point with band energies, 5 runs (10 atoms, 200 k-points): from 11 s (bands at 95 k-points) to 32 s (bands at 690 k-points) on 16 vCPUs (AMD EPYC), summing to 1.9 min.", "BoltzTraP2, band interpolation and Boltzmann transport, 3 runs (10 atoms, 3 bands): from 5 s (95 irreducible k-points) to 5 s (690 irreducible k-points) on 4 vCPUs (AMD EPYC), summing to 15 s.", "Together these used 31 vCPU-minutes."]}}